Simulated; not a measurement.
{"formula": "LiTaO3", "space_group": "R3c", "property": "a dopant's or impurity's charge states, levels and formation energy", "of": {"defect": "Ga on Li's site"}, "series": ["Guests on Li's site in LiTaO3 (R3c)", "Ga on Li's site in different crystals"], "results": {"r²SCAN": {"method": {"name": "r²SCAN supercell at one k-point, searched from several starting structures in PBEsol, corrected for its size, and set against HSE06's band edges, with the energies of the states that are stable or nearly so from a larger supercell of 190 atoms", "program": "VASP 6.6.1 for the supercells and the alignment of the band edges, and our DFT code for the host's permittivities, gap in HSE06 and competing phases, with our own scripts for the search, the relaxations and the size correction", "known_error": "As it's run here, against 16 measured levels of s and p elements on a site (12 in Si or Ge), this method was 0.09 eV off on average, or 7% of the gap (34% at worst), where guessing mid-gap is 31% off. That passed our mark. It gave no value for 2 more. The tests of the method as it's run here weren't blind: the calculation, and our rules for which values count, were refined after results on those cases had been seen, though nothing was fitted to them. Formation energies were checked only for 8 interstitial 3d metals in Si, and were 0.43 eV (16%) from measured ones on average, and mostly too low.", "formation_energies": "They are VASP's, all lowered by 0.08 eV, which is our DFT code's difference from it on single points at a charge of +2, each with its own elements. That is because VASP's PAW files here are lighter."}, "values": {"host_band_gap_in_HSE06_eV": 5.44, "stable_charges": [2, 0], "further_charges_may_be_stable": true, "transition_levels": [{"charges": "+2/0", "above_valence_band_eV": 5.03, "below_conduction_band_eV": 0.41}], "formation_energy_with_fermi_level_at_valence_band_top_eV": {"+2": -7.37, "0": 2.69}, "formation_energy_with_fermi_level_in_mid_gap_eV": -1.93, "growth_for_these_energies": {"favours_the_defect": "most", "chemical_potentials_from_elements_at_0_K_eV": {"Ga": 0.0, "Li": -2.09}, "in_equilibrium_with": ["elemental Ga", "solid GaO from our own calculations", "solid LiTa₃O₈ from the Materials Project"]}}, "bader_charges": {"method": "Bader's partition of r²SCAN's density in our DFT code, on VASP's structures and spins, in units of e. They are usually much smaller than formal charges.", "by_the_cell's_charge": {"+2": {"guest": 2.01, "atom_that_it_replaces": 0.91, "nearest_neighbours": [{"element": "O", "count": 6, "mean_charge": -1.33, "in_the_perfect_crystal": -1.32}]}, "0": {"guest": 0.85, "atom_that_it_replaces": 0.91, "nearest_neighbours": [{"element": "O", "count": 6, "mean_charge": -1.3, "in_the_perfect_crystal": -1.32}]}}}, "second_code": {"method": "Our DFT code repeated the stable states in r²SCAN as single points on VASP's structures and spins, with its own PAW files and its own energies of the elements. It then searched each for a lower electronic state, with the spin free and the atoms held. The structures, the band edges, any change in a larger supercell and any hydrogen-like estimate are taken from the first calculation, so those aren't checked.", "levels_above_valence_band": {"(+2/0)": {"VASP_eV": 5.03, "dft_eV": 5.05, "difference_as_percent_of_the_gap": 0.4}}, "formation_energy_from_the_elements_in_mid_gap": {"VASP_eV": 0.23, "dft_eV": 0.15, "difference_as_percent": -33.9}, "search_by_charge": {"+2": "It found no state more than 0.05 eV lower.", "0": "It found no state more than 0.05 eV lower."}}}, "HSE06": {"method": {"name": "HSE06 supercell at one k-point, with the atoms relaxed from where r²SCAN left them after a search in PBEsol, and corrected for its size, with r²SCAN's changes of energy in a larger supercell of 190 atoms", "program": "Our DFT code, after the semilocal runs in VASP 6.6.1, with our own scripts for the search, the relaxations and the size correction", "known_error": "As it's run here, against 18 measured levels of s and p elements on a site (13 in Si or Ge), this method was 0.08 eV off on average, or 9% of the gap (36% at worst), and mostly too high, where guessing mid-gap is 32% off. That passed our mark. The tests of the method as it's run here weren't blind: the calculation, and our rules for which values count, were refined after results on those cases had been seen, though nothing was fitted to them."}, "values": {"host_band_gap_eV": 5.43, "stable_charges": [2, 0], "further_charges_may_be_stable": true, "transition_levels": [{"charges": "+2/0", "above_valence_band_eV": 5.07, "below_conduction_band_eV": 0.36}]}}, "DD-RSH-CAM": {"method": {"name": "DD-RSH-CAM supercell at one k-point, with the atoms relaxed from where r²SCAN left them after a search in PBEsol, and corrected for its size, with r²SCAN's changes of energy in a larger supercell of 190 atoms", "program": "Our DFT code, after the semilocal runs in VASP 6.6.1, with our own scripts for the search, the relaxations and the size correction", "known_error": "As it's run here, against 16 measured levels of s and p elements on a site (13 in Si or Ge), this method was 0.10 eV off on average, or 10% of the gap (42% at worst), and mostly too high, where guessing mid-gap is 31% off. That passed our mark. It gave no value for 2 more. The tests of the method as it's run here weren't blind: the calculation, and our rules for which values count, were refined after results on those cases had been seen, though nothing was fitted to them."}, "values": {"host_band_gap_eV": 6.54, "stable_charges": [2, 0], "further_charges_may_be_stable": true, "transition_levels": [{"charges": "+2/0", "above_valence_band_eV": 5.97, "below_conduction_band_eV": 0.58}]}}}, "formation_energy_from_the_elements_in_mid_gap": {"about": "The guest comes from its element at 0 K, and any atom that it replaces returns to its own, so no compound limits their chemical potentials. The Fermi level is in the middle of HSE06's gap, and each method has its own lowest charge there. The elements have r²SCAN's structures and magnetic orders in each method, but for weak moments and moves worth under 0.05 eV, and any change that r²SCAN found in a larger supercell is added in each. Unless it's noted otherwise, the r²SCAN and rev-vdW-DF2 values are VASP's, shifted by our DFT code's difference from it on single points in r²SCAN. The HSE06 value comes from the same code and supercells as its levels, with no dispersion forces. The rev-vdW-DF2 value comes from single points in VASP on r²SCAN's structures and spins, at each charge within 0.5 eV of the lowest in r²SCAN. HSE06's and rev-vdW-DF2's formation energies haven't been checked against measurements.", "r²SCAN": {"program": "VASP, shifted towards our DFT code", "charge": 2, "energy_eV": 0.15}, "HSE06": {"program": "our DFT code", "charge": 2, "energy_eV": 0.06, "by_charge_with_fermi_level_at_valence_band_top_eV": {"+2": -5.37, "0": 4.76}}, "rev-vdW-DF2": {"program": "VASP, shifted towards our DFT code", "charge": 2, "energy_eV": 0.41}, "agreement": {"on_the_sign": "too near zero to tell", "spread_eV": 0.35, "spread_as_percent_of_the_mean_size": 169}}, "explaining_quantities": {"about": "These are for the first supercell, and the charges that came out stable, except those whose energy is only an estimate. Each functional relaxes from the last one's structure, and stops once it's predicted to gain under 8 meV more (16 in r²SCAN, after its first step), so distances may be a few hundredths of an Å off its own minimum, or still the last one's. One k-point can split bonds that should be equal, by as much as 6% for a soft centre in a narrow gap, and so a splitting of that size doesn't show a real distortion. A guest's move off its site may be false too. Orbitals are Kohn–Sham ones at the supercell's one k-point, which misses the band edges, and count from that functional's own valence-band top with no correction for the cell's charge, so they aren't transition levels. The nearest atoms needn't all be bonded.", "host_band_edges_on_r²SCAN's_structure_with_the_mean_potentials_aligned": {"r²SCAN": {"valence_band_top_eV": 0.0, "conduction_band_bottom_eV": 4.33}, "HSE06": {"valence_band_top_eV": -0.72, "conduction_band_bottom_eV": 4.71}}, "host_static_permittivity_in_r²SCAN_principal_values": [34.2, 39.5, 39.5], "r²SCAN": {"moments_and_shares": "within VASP's atomic spheres", "nearest_atoms_of_the_replaced_atom_Å": {"O": [2.03, 2.03, 2.03, 2.27, 2.28, 2.28]}, "by_charge": {"+2": {"nearest_atoms_Å": {"O": [1.95, 1.95, 1.95, 2.08, 2.08, 2.08]}, "guest_off_its_site_Å": 0.12, "largest_move_of_a_host_atom_Å": 0.14, "the_cell's_moment_μB": 0, "highest_filled_orbital": {"eV": -0.06, "percent_on_the_guest": 0}, "lowest_empty_orbital": {"eV": 4.39, "percent_on_the_guest": 0}}, "0": {"nearest_atoms_Å": {"O": [2.21, 2.22, 2.23, 2.6, 2.61, 2.61]}, "guest_off_its_site_Å": 0.41, "largest_move_of_a_host_atom_Å": 0.29, "the_cell's_moment_μB": 0, "highest_filled_orbital": {"eV": 3.25, "percent_on_the_guest": 49}, "lowest_empty_orbital": {"eV": 4.45, "percent_on_the_guest": 0}}}}, "HSE06": {"moments_and_shares": "Hirshfeld's and Voronoi's, in our DFT code", "nearest_atoms_of_the_replaced_atom_Å": {"O": [2.04, 2.04, 2.05, 2.28, 2.28, 2.29]}, "by_charge": {"+2": {"nearest_atoms_Å": {"O": [1.94, 1.94, 1.94, 2.08, 2.08, 2.09]}, "guest_off_its_site_Å": 0.14, "largest_move_of_a_host_atom_Å": 0.16, "the_cell's_moment_μB": 0, "highest_filled_orbital": {"eV": -0.08, "percent_on_the_guest": 0}, "lowest_empty_orbital": {"eV": 5.54, "percent_on_the_guest": 0}}, "0": {"nearest_atoms_Å": {"O": [2.24, 2.25, 2.26, 2.62, 2.63, 2.63]}, "guest_off_its_site_Å": 0.42, "largest_move_of_a_host_atom_Å": 0.3, "the_cell's_moment_μB": 0, "highest_filled_orbital": {"eV": 3.47}, "lowest_empty_orbital": {"eV": 5.58, "percent_on_the_guest": 0}}}}, "DD-RSH-CAM": {"moments_and_shares": "Hirshfeld's and Voronoi's, in our DFT code", "nearest_atoms_of_the_replaced_atom_Å": {"O": [2.06, 2.06, 2.06, 2.28, 2.29, 2.3]}, "by_charge": {"+2": {"nearest_atoms_Å": {"O": [1.94, 1.95, 1.95, 2.07, 2.08, 2.08]}, "guest_off_its_site_Å": 0.14, "largest_move_of_a_host_atom_Å": 0.17, "the_cell's_moment_μB": 0, "highest_filled_orbital": {"eV": -0.07, "percent_on_the_guest": 0}, "lowest_empty_orbital": {"eV": 6.67, "percent_on_the_guest": 0}}, "0": {"nearest_atoms_Å": {"O": [2.25, 2.26, 2.27, 2.63, 2.63, 2.64]}, "guest_off_its_site_Å": 0.41, "largest_move_of_a_host_atom_Å": 0.3, "the_cell's_moment_μB": 0, "highest_filled_orbital": {"eV": 3.93, "percent_on_the_guest": 49}, "lowest_empty_orbital": {"eV": 6.71, "percent_on_the_guest": 0}}}}}, "structure": {"host": {"relaxed_in": "r²SCAN", "relaxed_by": "our DFT code", "cell": {"a": 5.137, "c": 13.801}, "sites": [["Li", "6a", 0, 0, 0], ["Ta", "6a", 0, 0, 0.2171], ["O", "18b", 0.0471, 0.3436, 0.286]], "starting_structure": "a measured one from the Crystallography Open Database"}, "defect_in_r²SCAN": {"supercell_vectors_Å": [[5.137, -8.898, 0.0], [-5.137, -8.898, 0.0], [-5.137, -2.966, -9.201]], "the_16_nearest_atoms_from_the_guest_by_charge_Å": {"+2": [["O", 1.79, 0.02, -0.77], ["O", -0.91, 1.54, -0.76], ["O", -0.89, -1.56, -0.76], ["O", 0.61, -1.38, 1.43], ["O", 0.89, 1.22, 1.43], ["O", -1.5, 0.17, 1.44], ["Ta", 0.0, 0.0, 2.95], ["Ta", 2.65, 1.52, 0.56], ["Ta", -0.02, -3.06, 0.55], ["Ta", -2.65, 1.54, 0.56], ["O", -3.21, 0.07, -0.79], ["O", 1.55, -2.81, -0.78], ["O", 1.66, 2.75, -0.78], ["Ta", 0.04, 2.99, -1.76], ["Ta", 2.57, -1.53, -1.76], ["Ta", -2.61, -1.47, -1.76]], "0": [["O", -1.06, -1.92, -0.27], ["O", -1.16, 1.87, -0.28], ["O", 2.21, 0.07, -0.29], ["O", 0.62, -1.48, 2.05], ["O", 0.97, 1.29, 2.05], ["O", -1.6, 0.21, 2.05], ["O", 1.01, -1.32, -2.5], ["O", -1.66, -0.21, -2.51], ["O", 0.64, 1.54, -2.52], ["O", 1.56, -2.78, -0.23], ["O", 1.62, 2.75, -0.23], ["O", -3.2, 0.04, -0.23], ["Ta", 2.62, 1.51, 1.1], ["Ta", -0.02, -3.03, 1.1], ["Ta", -2.63, 1.52, 1.1], ["Ta", 0.0, 3.05, -1.24]]}}}, "notes": {"on all the methods": ["Charges from +2 to 0 were calculated, in a supercell of 80 atoms whose images lie 10.3 Å apart. There, at one mean-value k-point, away from Γ, VASP relaxed 31 defect structures with PBEsol, and then, with r²SCAN, the best at each charge that the defect held. A relaxation stops, often at its first step in the second functional, once it is predicted to gain under 4 meV more in the first or 8 meV in the second (16 after its first step), and that gain is counted. One that runs out of steps may have up to 50 meV left. The size correction (after Kumagai and Oba) uses a static permittivity of 34 to 39 by axis. Of the structures in PBEsol, 16 began from random distortions, at charges of +2 and 0. Where PBEsol left other forms near the best there, the lowest few were relaxed in r²SCAN too. Last, two in PBEsol began from the best structure of a nearby charge. That stage found no clearly lower state that is counted.", "No run was made at a negative charge, since the search stops where PBEsol shows no level of the defect's own for more electrons, so such a state isn't ruled out.", "Only the nearest neighbours are listed, so longer bonds may be left out.", "Every value leaves out spin–orbit coupling, which in r²SCAN narrows the host's gap by 0.12 eV (3%).", "The host was relaxed with its symmetry kept. On a coarser k-mesh that both codes took, VASP's gap with the supercell's PAW files differs from our DFT code's in HSE06 by −0.098 eV (−1.8%), and in DD-RSH-CAM by −0.198 eV (−3.0%). The conduction-band bottom is set by our DFT code's gap, so depths below it from VASP's cells would change by as much against VASP's own.", "DD-RSH-CAM's share of exact exchange comes from the electronic permittivity in r²SCAN, and wasn't made self-consistent. Fitted to the screening in the random-phase approximation on r²SCAN's bands, its inverse range is 1.42 Å⁻¹.", "The search can still miss a lower structure. In 91 settled defects of a random sample, twelve further random starting structures at each charge that they held lowered the least energy at some Fermi level by over 0.1 eV in 11, in r²SCAN's first supercell. The median of those falls was 0.4 eV (17% of the gap), and the largest 1.9 eV. Counting unstable charges too, 27 of 424 states fell by over 0.1 eV. This record's values include no such further random structures.", "To scale any error here, 0.1 eV is 1.8% of this crystal's gap in HSE06. The tests and other runs of ours that the methods' notes cite mostly used earlier builds of the programs."], "on r²SCAN": ["Aligned by the mean electrostatic potential, HSE06's valence-band top lies 0.72 eV below r²SCAN's, and its conduction-band bottom 0.38 eV above r²SCAN's, whose gap is 4.33 eV with the supercell's settings. Unless it is said below, a deep level stays put while those edges move, so its depth changes by that edge's shift.", "With r²SCAN, VASP also relaxed the states that are stable or nearly so in a larger supercell, of 190 atoms whose images lie 13.7 Å apart, and corrected them likewise. That changed their energies by −0.02 eV at +2, +0.04 eV at +1 with the electron trapped and −0.07 eV at 0. The results include those changes, while the structures are the first cell's. Any other charge takes the change of the nearest one that was repeated without a trapped carrier. Counting from the valence-band top, the first cell alone gave (+2/0) at 5.06 eV.", "The level (+2/0) takes more than one electron at once (negative U), and there the charge +1 lies 0.15 eV higher with its electron self-trapped (and its self-interaction taken out).", "At a charge of +2, it has 6 O at 1.95 to 2.08 Å, where Li had 6 O at 2.04 to 2.28 Å. At a charge of 0, it has 6 O at 2.21 to 2.61 Å, where Li had 6 O at 2.04 to 2.28 Å, and lies 0.4 Å off the site.", "The following capture's numbers are only for information, and aren't settled, since one of its two states is never stable. At a charge of +1 the defect can capture a hole from the valence-band top, which frees 5.18 eV. The atoms then move, by 1.7 amu^½ Å in mass-weighted distance, and give 0.60 eV to phonons, so the emission peaks at 4.58 eV. That relaxation includes its change of −0.13 eV from the first supercell to the larger one in r²SCAN. Of the first supercell's 0.73 eV, 0.29 eV is the correction for the cell's size, mostly for the ions' polarisation beyond it. The motion and its forces are only those within the cell. By the forces that set off that motion, the phonons' mean energy is 84 meV, and so the Huang–Rhys factor is 7.2. That makes the band 0.53 eV wide at half its height in the cold, and 0.55 eV at 300 K. The two states' parabolas cross 8.7 eV up, which is the classical barrier to capture without light. Any error in HSE06's gap passes into these energies. This capture is at the level (+2/+1), 5.18 eV above the valence-band top and 0.26 eV below the conduction-band bottom. That isn't among the levels above, since the state at a charge of +1 misses being stable by 0.15 eV where it comes nearest. In that state the electron traps itself. 50% of its orbital is on one Ta, with 19% in all on two more Ta nearby. The first Ta's 6 bonds to O, of 1.89 to 2.14 Å, lengthen by between 0.00 and 0.08 Å.", "With the Fermi level at the valence-band top, the formation energy is −2.19 eV at a charge of +1. By these runs that charge is never stable.", "O₂ is taken as no richer than at 1000 K and 1 bar, and all else is at 0 K. With the Fermi level less than 3.69 eV above the valence-band top its energy is below zero, so it would form until it had pushed the Fermi level back.", "In such a compound of Ta, HSE06's gap may be too wide as well as too narrow, and the levels' depths err with it. The edges' error also passes into the formation energies of charged states, and of those with a shallow or localised carrier.", "The chemical potentials rest on energies at 0 K in r²SCAN, by our DFT code, of the elements, the host and any competing phases, each relaxed within its symmetry and searched for lower magnetic states in small cells. Those phases were picked from lists of known and predicted crystals by earlier calculations and learned potentials' estimates, so one may have been missed. Unmeasured cells that seem to be only the host with a little of the guest weren't counted.", "The potentials depend on a compound of which our lists have no measured structure. If it isn't really so stable, the defect would usually cost less."], "on HSE06": ["Our DFT code then relaxed the perfect cell and three of the defect's structures in HSE06, on the same lattice. The perfect cell's atoms moved by up to 0.02 Å, which gained 0.08 eV, and the defect's structures were given the same moves beforehand. The valence-band top and the gap of 5.43 eV are HSE06's by our DFT code for the crystal's own cell, whose atoms were relaxed likewise, but on a k-mesh and with its symmetry kept. That narrowed the gap by 0.01 eV.", "At each structure's end our DFT code searched for a lower electronic state, with the net spin free. The atoms were held in that search, so it can miss a state that is lower only once they have moved. For the states that count it found none more than 0.03 eV lower.", "With r²SCAN, VASP also relaxed the states that are stable or nearly so in a larger supercell, of 190 atoms whose images lie 13.7 Å apart, and corrected them likewise. That changed their energies by −0.02 eV at +2, +0.04 eV at +1 and −0.07 eV at 0. HSE06 wasn't run in that cell, and its energies at those charges are given the same changes. Any other charge takes the change of the nearest one that was repeated without a trapped carrier. Where its own electron is spread and not trapped, that state takes the change of the one without it.", "As the Fermi level rises through the gap, the defect's charge goes from +2 to 0. (+2/0) lies 5.07 eV above the valence-band top and 0.36 eV below the conduction-band bottom. It takes more than one electron at once, but there the charge +1 lies 0.08 eV higher, so near that a negative U isn't shown. No negative state was found to be stable in the gap.", "Counting from the valence-band top, the study from r²SCAN's energies, in HSE06's gap of 5.44 eV on r²SCAN's structure, has (+2/0) at 5.03 eV.", "At a charge of +2, it has 6 O at 1.94 to 2.09 Å, where Li had 6 O at 2.05 to 2.29 Å. At a charge of 0, it has 6 O at 2.24 to 2.63 Å, where Li had 6 O at 2.05 to 2.29 Å, and lies 0.4 Å off the site.", "The defect's own relaxation in HSE06 gained 0.02 eV at +2, 0.26 eV at +1 and 0.02 eV at 0.", "The following capture's numbers are only for information, and aren't settled, since one of its two states isn't counted as stable. At a charge of 0 the defect can capture a hole from the valence-band top, which frees 4.99 eV. The atoms then move, by 6.5 amu^½ Å in mass-weighted distance, and give 1.97 eV to phonons, so the emission peaks at 3.02 eV. Of that relaxation, 0.38 eV is the correction for the cell's size, mostly for the ions' polarisation beyond it. The motion and its forces are only those within the cell. By the forces that set off that motion, the phonons' mean energy is 43 meV, and so the Huang–Rhys factor is 46. That makes the band 0.69 eV wide at half its height in the cold, and 0.83 eV at 300 K. The two states' parabolas cross 1.2 eV up, which is the classical barrier to capture without light. Any error in HSE06's gap passes into these energies. This capture is at the level (+1/0), 4.99 eV above the valence-band top and 0.44 eV below the conduction-band bottom. That isn't among the levels above, since the state at a charge of +1 misses being stable by 0.08 eV where it comes nearest. In that state, with one unpaired electron and 71% of the atoms' spin on five Ta, it has 6 O at 1.93 to 2.10 Å, where Li had 6 O at 2.05 to 2.29 Å.", "In such a compound of Ta, HSE06's gap may be too wide as well as too narrow, and the levels' depths err with it."], "on DD-RSH-CAM": ["Our DFT code then relaxed the perfect cell and three of the defect's structures in DD-RSH-CAM, on the same lattice. The perfect cell's atoms moved by up to 0.04 Å, which gained 0.30 eV, and the defect's structures were given the same moves beforehand. The valence-band top and the gap of 6.54 eV are DD-RSH-CAM's by our DFT code for the crystal's own cell, whose atoms were relaxed likewise, but on a k-mesh and with its symmetry kept. That narrowed the gap by 0.01 eV. DD-RSH-CAM's share of exact exchange falls from 100% at short range to 22% at long range, which is the inverse of the crystal's electronic permittivity, and is half way between at 0.3 Å. Where a band edge is made of d levels whose shell isn't full, DD-RSH-CAM's gap can be far too wide: by 1 to 3 eV in the monoxides from MnO to NiO (Liu et al., 2020, J. Phys.: Condens. Matter 32, 015502). In our tests it is 0.7 eV too wide in TiO₂, whose shell is empty, and in LiCoO₂, whose cobalt has no moment, it is 6.5 eV where HSE06 gives 4.2.", "At each structure's end our DFT code searched for a lower electronic state, with the net spin free. The atoms were held in that search, so it can miss a state that is lower only once they have moved. For the states that count it found none more than 0.03 eV lower.", "With r²SCAN, VASP also relaxed the states that are stable or nearly so in a larger supercell, of 190 atoms whose images lie 13.7 Å apart, and corrected them likewise. That changed their energies by −0.02 eV at +2, +0.04 eV at +1 and −0.07 eV at 0. DD-RSH-CAM wasn't run in that cell, and its energies at those charges are given the same changes. Any other charge takes the change of the nearest one that was repeated without a trapped carrier. Where its own electron is spread and not trapped, that state takes the change of the one without it.", "As the Fermi level rises through the gap, the defect's charge goes from +2 to 0. (+2/0) lies 5.97 eV above the valence-band top and 0.58 eV below the conduction-band bottom. It takes more than one electron at once (negative U), and there the charge +1 lies 0.21 eV higher. No negative state was found to be stable in the gap.", "Counting from the valence-band top, the study from r²SCAN's energies, in HSE06's gap of 5.4 eV, has (+2/0) at 5.03 eV. That puts (+2/0) 0.41 eV below HSE06's conduction-band bottom.", "At a charge of +2, it has 6 O at 1.94 to 2.08 Å, where Li had 6 O at 2.06 to 2.29 Å. At a charge of 0, it has 6 O at 2.25 to 2.64 Å, where Li had 6 O at 2.06 to 2.29 Å, and lies 0.4 Å off the site.", "The defect's own relaxation in DD-RSH-CAM gained 0.06 eV at +2, 0.08 eV at +1 and 0.02 eV at 0.", "The following capture's numbers are only for information, and aren't settled, since one of its two states isn't counted as stable. At a charge of 0 the defect can capture a hole from the valence-band top, which frees 5.75 eV. The atoms then move, by 6.6 amu^½ Å in mass-weighted distance, and give 2.02 eV to phonons, so the emission peaks at 3.73 eV. Of that relaxation, 0.40 eV is the correction for the cell's size, mostly for the ions' polarisation beyond it. The motion and its forces are only those within the cell. By the forces that set off that motion, the phonons' mean energy is 44 meV, and so the Huang–Rhys factor is 46. That makes the band 0.71 eV wide at half its height in the cold, and 0.85 eV at 300 K. The two states' parabolas cross 1.7 eV up, which is the classical barrier to capture without light. Any error in DD-RSH-CAM's gap passes into these energies. This capture is at the level (+1/0), 5.75 eV above the valence-band top and 0.79 eV below the conduction-band bottom. That isn't among the levels above, since the state at a charge of +1 misses being stable by 0.21 eV where it comes nearest. In that state, with one unpaired electron and 58% of the atoms' spin on one Ta, it has 6 O at 1.93 to 2.08 Å, where Li had 6 O at 2.06 to 2.29 Å."]}, "run_times": ["HSE06 single point, with a search for lower states, in our DFT code, 2 runs (80 atoms): 482 to 571 s each on 8 vCPUs (AMD EPYC).", "HSE06 relaxation, with a search for lower states, in our DFT code, 4 runs (80 atoms): 239 to 2,201 s each on 8 vCPUs (AMD EPYC).", "HSE06 band edges of the host in our DFT code (10 atoms): 16 s on 16 vCPUs (AMD EPYC).", "HSE06 relaxation of the host's own cell in our DFT code (10 atoms): 72 s on 8 vCPUs (Intel Xeon).", "HSE06 band edges of the host in our DFT code (10 atoms): 183 s on 8 vCPUs (Intel Xeon).", "DD-RSH-CAM single point, with a search for lower states, in our DFT code, 2 runs (80 atoms): 606 to 613 s each on 8 vCPUs (AMD EPYC).", "DD-RSH-CAM relaxation, with a search for lower states, in our DFT code, 4 runs (80 atoms): 610 to 2,364 s each on 8 vCPUs (AMD EPYC).", "DD-RSH-CAM band edges of the host in our DFT code (10 atoms): 32 s on 16 vCPUs (AMD EPYC).", "DD-RSH-CAM relaxation of the host's own cell in our DFT code (10 atoms): 115 s on 8 vCPUs (AMD EPYC).", "DD-RSH-CAM band edges of the host in our DFT code (10 atoms): 120 s on 8 vCPUs (AMD EPYC).", "HSE06 single point of a reference in our DFT code, 2 runs (1 to 4 atoms): 10 to 37 s each on 8 vCPUs (AMD EPYC).", "r²SCAN single point, with a search for lower states, in our DFT code, 3 runs (80 atoms): 76 to 104 s each on 8 vCPUs (AMD EPYC, Intel Xeon).", "r²SCAN single point of a reference in our DFT code, 2 runs (1 to 4 atoms): 3 to 4 s each on 8 vCPUs (AMD EPYC)."]}